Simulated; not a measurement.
{"material": "C2/m Pt₃Si(11-1) on Fm-3m Pd(111)", "family": "joints between two conductors", "design": {"substrate": "Pd", "film": "Pt3Si", "fit": 1}, "method": "One abrupt interface between two stoichiometric slabs in vacuum, at 0 K, with the film strained to the substrate. Indices are on the axes of each space group's standard setting. Each crystal was relaxed beforehand in r²SCAN+rVV10 in VASP. The learned potential PET-MAD ranked its faces and endings, and with D3 chose the arrangement, and but for magnetic metals and some other magnets set the film's thinning and inner displacements and each slab's far face, which DFT holds as they are. r²SCAN+rVV10 in our DFT code (PAW, 480 eV, dipole correction) relaxed up to 6 Å on each side of the interface, and the same atoms of each slab alone, for up to three pairs of endings. The values are those of the pair with the highest work of separation less the cost of its two cuts, which is the potential's less what the bare slabs gain in DFT.", "check_against_measurements": {"summary": "The works were compared with published values for 30 pairs. The 6 pairs of solid elements, whose values rest on estimated surface energies, were 0.27 J/m² off (root mean square), but the 24 of a metal on a carbide, nitride or boride, mostly measured as liquid drops and then raised by 28% (the median by which the solid metals' calculated surface energies exceed their liquids' measured surface tensions), were 1.3 J/m² too high on average, and their differences hardly beat predicting none (1.15 against 1.26 J/m²). The work functions of 41 faces, nearly all of elements, were 0.31 eV off, and 0.11 eV too low on average. Works between other compounds, and the distance, are unchecked. About a fifth of the library was added after this comparison: most of its magnets, ordered alloys and semimetals, every crystal of over 24 atoms, and those with Pr, Nd or a noble gas.", "properties": {"work of separation": {"bar": "missed, with an error in a change of 1.18 J/m², against a bar of 0.45 and 1.44 for predicting no change", "least_change_taken_as_resolved": "1.45 J/m²"}, "contact potential": {"bar": "missed, with an error in a change of 0.41 eV, against a bar of 0.30 and 0.82 for predicting no change", "least_change_taken_as_resolved": "0.45 eV"}}}, "warnings": ["Nothing tests how far the two crystals would react in time, or whether this interface could be grown. Other faces, endings or oxygen contents can give very different values."], "substrate": {"formula": "Pd", "space_group": "Fm-3m", "lattice_lengths_A": [3.897, 3.897, 3.897], "face": "(111)", "cells_in_the_ending": 1, "outer_planes_before_relaxing": "Pd, Pd at 2.3 Å", "bare_work_function_eV": 5.33}, "film": {"formula": "Pt3Si", "space_group": "C2/m", "lattice_lengths_A": [7.682, 7.844, 5.382], "face": "(11-1)", "cells_in_the_ending": 1, "outer_planes_before_relaxing": "Pt₂Si, Pt at 0.8 Å, Pt at 2.0 Å, Pt₂Si at 2.7 Å", "on_the_relaxed_bare_face": "each element's outermost atom lies at a depth of 0.0 Å for Pt and 0.0 Å for Si", "note": "The lattice lengths are the unstrained crystal's, and the bare levels the strained film's.", "bare_work_function_eV": 5.44}, "fit": "1 cell of Pt₃Si(11-1) on 4 of Pd(111), with [1-10] along [10-1], in 26.3 Å² and 48 atoms; the film is strained by +0.6% and −2.1% in the plane and +1.1% along its normal", "values": {"work_of_separation_J_per_m2": 3.83, "shortest_distance_across_A": 2.41, "contact_potential_eV": 0.1}, "standard_errors": {"work_of_separation_J_per_m2": 0.05, "shortest_distance_across_A": 0.02}, "definitions": {"work_of_separation_J_per_m2": "The energy to part the interface into two relaxed slabs, with the film still strained.", "shortest_distance_across_A": "The shortest distance between an atom of the substrate and one of the film.", "contact_potential_eV": "The film's work function less the substrate's, on the bare faces that join.", "standard_errors": "Rough allowances for tied endings, a field in a slab, charge in r²SCAN's bands or a semimetal's gap on the k-mesh. They aren't statistical, and leave out the method's own error."}, "search": ["the learned potential PET-MAD, with D3's dispersion, relaxed 32 placings of 2 pairs of endings, and has a work of separation of 4.11 J/m² for this one", "Pt₃Si ends, before relaxing and in one cell of its face, in Pt₂Si, Pt at 0.8 Å, Pt at 2.0 Å, Pt₂Si at 2.7 Å"], "other_endings": ["in the same DFT with Pt₃Si ending in Pt, Pt₂Si at 0.7 Å, Pt₂Si at 2.5 Å, which ranks 0.09 J/m² behind: contact potential +0.09 eV and work of separation 3.74 J/m², with a bare work function of 5.43 eV for Pt₃Si and Si–Pd nearest across (its joined cell's furthest atom, of Si, moved 0.62 Å)", "another pair of endings ties with the first, in this ranking or in the potential's alone, so its values could have come first"], "bonding": "shortest distance across 2.41 Å (Si–Pd, the film's atom first); contacts within 1.17 times their covalent radii and 0.7 Å of both atoms' shortest: Si–Pd 11.4 per nm² at 2.41–2.47 Å, Pt–Pd 34.2 per nm² at 2.66–3.14 Å", "structure": {"cell_A": [[5.512, 0.0, 0.0], [-2.756, 4.773, 0.0], [0.0, 0.0, 38.4]], "symbols": "Pd Pd Pd Pd Pd Pd Pd Pd Pd Pd Pd Pd Pd Pd Pd Pd Pd Pd Pd Pd Pd Pd Pd Pd Pt Si Pt Pt Pt Pt Si Pt Pt Si Pt Pt Pt Pt Si Pt Pt Si Pt Pt Pt Pt Si Pt", "substrate_atoms": 24, "positions_from_the_learned_potential_A": [[1.38, 0.8, 6.85], [0.0, 1.59, 9.11], [-1.38, 2.39, 11.33], [1.37, 0.8, 13.56], [-0.02, 1.58, 15.8], [2.75, 4.77, 18.21], [0.0, 3.18, 6.85], [-1.38, 3.97, 9.11], [2.76, 4.77, 11.33], [-0.01, 3.19, 13.57], [-1.39, 3.98, 15.83], [-1.34, 2.42, 18.13], [4.14, 0.8, 6.85], [2.76, 1.59, 9.11], [1.38, 2.39, 11.33], [4.13, 0.8, 13.55], [2.76, 1.6, 15.78], [2.78, 0.06, 17.99], [2.76, 3.18, 6.85], [1.38, 3.97, 9.11], [0.0, 4.77, 11.33], [2.76, 3.19, 13.57], [1.38, 3.99, 15.8], [1.41, 2.38, 17.96], [4.84, 0.0, 31.55], [2.55, 0.0, 31.52], [-1.32, 2.66, 31.36], [1.46, 2.1, 31.3], [-1.58, 4.65, 29.48], [1.24, 3.95, 29.06], [-0.09, 1.91, 29.41], [3.07, 1.8, 28.84], [-0.48, 2.98, 27.2], [2.65, 3.48, 27.15], [1.14, 0.76, 26.97], [3.83, 0.52, 26.48], [1.57, 2.76, 25.17], [-1.25, 2.51, 24.55], [-0.15, 4.61, 24.65], [0.26, 0.27, 24.33], [2.34, 1.42, 22.86], [-0.01, 1.8, 22.39], [1.12, 3.94, 22.69], [-1.74, 3.58, 21.99], [4.18, 1.05, 20.59], [1.44, 0.88, 20.33], [2.7, 3.05, 19.92], [0.3, 3.35, 20.21]], "relaxed_positions_A": [[1.38, 0.8, 6.85], [0.0, 1.59, 9.11], [-1.38, 2.39, 11.33], [1.37, 0.79, 13.57], [-0.01, 1.58, 15.82], [2.76, 4.76, 18.22], [0.0, 3.18, 6.85], [-1.38, 3.97, 9.11], [2.76, 4.77, 11.33], [-0.01, 3.19, 13.58], [-1.38, 3.98, 15.85], [-1.33, 2.42, 18.16], [4.14, 0.8, 6.85], [2.76, 1.59, 9.11], [1.38, 2.39, 11.33], [4.13, 0.8, 13.56], [2.77, 1.6, 15.79], [2.8, 0.06, 18.02], [2.76, 3.18, 6.85], [1.38, 3.97, 9.11], [0.0, 4.77, 11.33], [2.76, 3.19, 13.58], [1.39, 3.99, 15.81], [1.42, 2.38, 17.97], [4.77, 0.02, 31.6], [2.47, 0.02, 31.57], [-1.39, 2.68, 31.41], [1.39, 2.11, 31.35], [-1.65, 4.67, 29.53], [1.17, 3.96, 29.11], [-0.16, 1.92, 29.46], [3.0, 1.82, 28.89], [-0.55, 2.99, 27.24], [2.58, 3.49, 27.2], [1.07, 0.78, 27.01], [3.76, 0.54, 26.52], [1.5, 2.77, 25.22], [-1.34, 2.51, 24.62], [-0.19, 4.6, 24.67], [0.21, 0.28, 24.4], [2.29, 1.43, 22.88], [-0.07, 1.82, 22.51], [1.12, 3.95, 22.71], [-1.74, 3.61, 22.04], [4.2, 1.08, 20.65], [1.44, 0.89, 20.34], [2.71, 3.03, 19.96], [0.32, 3.36, 20.22]], "largest_force_eV_per_A": 0.013}, "run_times": ["structure search with the learned potential PET-MAD and D3 (48 atoms): 140 s on 16 vCPUs (AMD EPYC).", "r²SCAN+rVV10 relaxation of a slab in our DFT code, 5 runs (24 to 48 atoms): 27 to 160 s each on 16 vCPUs (AMD EPYC).", "r²SCAN+rVV10 single point of a slab in our DFT code, 5 runs (24 to 48 atoms): 41 to 186 s each on 16 vCPUs (AMD EPYC, Intel Xeon)."]}